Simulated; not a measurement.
{"material": "amorphous B₃₇Si₃₅Al₂₈ oxide", "family": "silicate glasses and oxynitrides", "design": {"base": "Al", "second": "B", "second_percent": 37, "third": "Si", "third_percent": 35, "fourth": null, "fourth_percent": 0, "nitrogen": 0}, "nominal_atomic_percent": {"Al": 10.47, "B": 13.83, "O": 62.62, "Si": 13.08}, "method": "One cell of this glass, which learned potentials quenched from the melt and DFT then relaxed. One cell's values scatter about the glass's. Springs kept the hot anions from pairing. So fast a quench leaves more disorder than a real glass has, and the composition may really crystallise or unmix. VASP then calculated the cells in r²SCAN+rVV10 at one k-point, without spin. A cell counts as relaxed if no force is over 0.15 eV/Å. A learned potential proposes how the ions follow a strain or a field, and directions in which it slides are pinned. That can leave one cell's modulus a fifth too high. The moduli are Voigt's averages, an upper bound. Neighbours are counted within 1.32 times the cation's usual distance to its three nearest anions, and their means are over the cations. The mean bond length averages each kind of bond's median. The formation energy is from the elements' crystals and molecules, whose runs had their own cutoff and k-meshes, with no correction. The electrons' responses are plain r²SCAN's. The spectrum is of independent electrons on a finer mesh, with the empty bands raised by HSE06's shift. Tauc's line is fitted where α is 30,000 to 200,000 per cm, and no gap is given where it ends well below the cells' lowest transitions. The index is at 633 nm, from ε∞ in a finite field, with that spectrum's dispersion.", "check_against_measurements": {"summary": "Against measurements on dense films and bulk glasses of oxides and oxynitrides, this method's mean error, and its root-mean-square error in a change, were: density 1% low and 5% (45 cases); Young's modulus 18% low and 21% (29 cases); index 1% high and 3% (34 cases); dielectric constant κ 3% low and 37% (76 cases); Tauc gap 13% low and 23% (31 cases, and 1 with no value). Over amorphous materials of all sorts, they were 1% high and 2% for 50 bond lengths, and 1% high and 13% for 53 coordination numbers. No formation energy or thermal conductivity was compared.", "properties": {"density": {"bar": "met", "least_change_taken_as_resolved": "12%"}, "Young's modulus": {"bar": "missed, with an error in a change of 21% (23% among films), against a bar of 11% and 64% for predicting no change", "least_change_taken_as_resolved": "26%"}, "refractive index": {"bar": "missed, with an error in a change of 4.1% among films, against a bar of 3.5% and 19% for predicting no change", "least_change_taken_as_resolved": "7%"}, "dielectric constant κ": {"bar": "missed, with an error in a change of 37% (45% among films), against a bar of 15% and 90% for predicting no change", "least_change_taken_as_resolved": "57%"}, "Tauc gap": {"bar": "missed, with an error in a change of 23%, against a bar of 9% and 39% for predicting no change", "least_change_taken_as_resolved": "26%"}, "mean bond length": {"bar": "missed, with an error in a change of 2.7% among films, against a bar of 2% and 22% for predicting no change", "least_change_taken_as_resolved": "4%"}, "mean coordination number": {"bar": "missed, with an error in a change of 13% (15% among films), against a bar of 10% and 69% for predicting no change", "least_change_taken_as_resolved": "17%"}}}, "atoms_in_the_cell": {"Al": 10, "B": 14, "O": 62, "Si": 13}, "density_g_per_cm3": 2.285, "youngs_modulus_gpa": 59.798, "mean_coordination": 3.676, "mean_bond_length_angstrom": 1.582, "formation_energy_ev_per_atom": -2.856, "bulk_modulus_gpa": 37.729, "shear_modulus_gpa": 24.193, "failures": [], "structure_from_the_learned_potential": {"cubic_cell_side_angstrom": 10.919, "positions_angstrom": {"Al": [[1.585, 6.289, 0.632], [4.606, 7.415, 5.471], [4.286, 7.318, 8.374], [7.1, 8.958, 8.5], [9.071, 10.841, 8.896], [10.874, 5.534, 2.755], [10.278, 6.585, 5.891], [5.226, 1.388, 6.3], [5.769, 0.8, 2.982], [5.982, 5.082, 6.948]], "B": [[8.489, 1.114, 4.152], [6.213, 0.282, 9.764], [9.649, 10.716, 5.981], [8.5, 8.46, 10.416], [2.055, 9.154, 8.368], [10.202, 1.836, 10.892], [6.997, 7.394, 3.729], [3.348, 4.318, 10.814], [4.047, 2.389, 4.713], [0.586, 9.111, 6.533], [7.187, 2.838, 7.505], [7.676, 7.858, 5.853], [9.547, 3.403, 3.843], [4.79, 9.622, 7.128]], "O": [[8.735, 0.069, 5.047], [8.717, 7.224, 5.313], [10.828, 9.953, 5.468], [9.977, 9.338, 2.966], [2.249, 1.749, 1.674], [1.009, 10.4, 0.958], [8.393, 3.326, 7.852], [10.457, 3.075, 10.345], [6.423, 7.718, 5.014], [3.536, 3.954, 1.208], [8.689, 4.186, 1.011], [4.752, 6.357, 6.927], [7.591, 8.357, 3.002], [9.601, 0.891, 10.158], [7.627, 8.644, 6.91], [6.128, 4.543, 5.288], [8.984, 9.095, 9.318], [5.952, 10.38, 10.803], [4.245, 8.966, 6.101], [6.569, 3.859, 2.551], [2.715, 7.983, 8.391], [5.375, 10.107, 2.486], [1.81, 9.91, 9.469], [4.003, 2.653, 6.034], [3.451, 3.002, 3.666], [7.244, 7.882, 10.017], [8.525, 4.252, 4.264], [0.142, 7.898, 6.71], [5.07, 6.489, 9.667], [0.552, 6.258, 4.577], [6.487, 3.449, 10.781], [4.885, 0.016, 7.248], [5.574, 1.445, 9.51], [6.851, 6.138, 3.337], [5.994, 3.577, 8.1], [7.427, 1.087, 3.354], [5.312, 8.822, 8.227], [9.647, 6.73, 2.607], [7.441, 5.752, 7.633], [0.047, 5.366, 0.765], [8.971, 8.441, 0.728], [5.348, 8.046, 0.91], [10.636, 3.913, 3.259], [6.725, 5.852, 0.723], [1.555, 7.942, 0.283], [10.562, 1.615, 1.283], [3.341, 6.875, 4.439], [9.655, 10.907, 7.286], [3.487, 9.803, 0.573], [1.647, 6.26, 2.447], [4.938, 1.264, 4.504], [0.83, 0.312, 3.375], [9.983, 5.288, 6.98], [4.903, 1.752, 1.805], [9.275, 5.253, 9.54], [6.873, 1.867, 6.68], [9.461, 2.074, 4.136], [7.222, 10.756, 8.883], [3.991, 3.619, 9.794], [2.591, 5.369, 10.511], [1.479, 8.632, 3.848], [1.56, 9.729, 7.193]], "Si": [[9.869, 4.488, 10.846], [5.013, 9.637, 1.023], [1.853, 7.032, 3.901], [7.085, 4.321, 1.078], [6.02, 7.008, 10.825], [8.806, 4.945, 7.991], [3.575, 2.585, 2.078], [7.001, 4.636, 3.942], [0.338, 9.77, 3.811], [1.984, 9.456, 0.102], [9.065, 8.161, 2.336], [0.945, 0.839, 1.826], [5.461, 3.039, 9.628]]}}, "structure_relaxed_by_dft": {"cubic_cell_side_angstrom": 10.892, "positions_angstrom": {"Al": [[1.551, 6.309, 0.604], [4.607, 7.384, 5.451], [4.266, 7.284, 8.364], [7.082, 8.912, 8.469], [9.03, 10.801, 8.863], [10.867, 5.521, 2.737], [10.255, 6.575, 5.865], [5.201, 1.383, 6.315], [5.716, 0.791, 2.99], [5.961, 5.059, 6.94]], "B": [[8.45, 1.088, 4.101], [6.178, 0.257, 9.761], [9.606, 10.687, 5.954], [8.505, 8.419, 10.371], [2.056, 9.157, 8.333], [10.145, 1.815, 10.867], [6.988, 7.368, 3.703], [3.363, 4.355, 10.803], [4.052, 2.44, 4.74], [0.582, 9.1, 6.505], [7.181, 2.814, 7.497], [7.658, 7.852, 5.823], [9.55, 3.38, 3.817], [4.766, 9.593, 7.11]], "O": [[8.687, 0.061, 5.022], [8.701, 7.214, 5.287], [10.793, 9.929, 5.441], [9.978, 9.316, 2.944], [2.184, 1.874, 1.703], [1.063, 10.45, 0.956], [8.382, 3.319, 7.833], [10.445, 3.048, 10.315], [6.406, 7.692, 4.985], [3.569, 4.016, 1.231], [8.689, 4.135, 1.021], [4.731, 6.328, 6.911], [7.584, 8.334, 2.976], [9.527, 0.883, 10.132], [7.598, 8.651, 6.87], [6.145, 4.507, 5.292], [8.982, 9.055, 9.269], [5.927, 10.347, 10.818], [4.247, 8.935, 6.07], [6.558, 3.821, 2.556], [2.713, 7.982, 8.374], [5.297, 10.069, 2.518], [1.801, 9.922, 9.43], [4.019, 2.693, 6.068], [3.466, 3.066, 3.693], [7.242, 7.839, 9.985], [8.535, 4.238, 4.249], [0.132, 7.888, 6.694], [5.057, 6.463, 9.656], [0.555, 6.261, 4.548], [6.491, 3.394, 10.758], [4.819, 0.016, 7.25], [5.529, 1.416, 9.498], [6.852, 6.107, 3.322], [5.984, 3.561, 8.094], [7.387, 1.051, 3.301], [5.298, 8.782, 8.209], [9.629, 6.703, 2.588], [7.417, 5.742, 7.621], [0.054, 5.341, 0.759], [8.973, 8.417, 0.71], [5.389, 7.993, 0.951], [10.648, 3.896, 3.247], [6.739, 5.798, 0.705], [1.429, 7.959, 0.257], [10.479, 1.599, 1.296], [3.35, 6.841, 4.41], [9.618, 10.881, 7.258], [3.48, 9.668, 0.551], [1.649, 6.281, 2.411], [4.93, 1.296, 4.522], [0.834, 0.336, 3.377], [9.963, 5.283, 6.958], [4.838, 1.746, 1.823], [9.247, 5.235, 9.527], [6.856, 1.831, 6.692], [9.429, 2.045, 4.073], [7.187, 10.701, 8.882], [3.989, 3.618, 9.798], [2.597, 5.401, 10.485], [1.505, 8.631, 3.837], [1.568, 9.722, 7.147]], "Si": [[9.853, 4.456, 10.82], [4.997, 9.575, 1.045], [1.863, 7.026, 3.876], [7.083, 4.268, 1.082], [6.03, 6.966, 10.804], [8.79, 4.938, 7.972], [3.553, 2.645, 2.102], [7.005, 4.609, 3.936], [0.355, 9.761, 3.798], [1.956, 9.448, 0.085], [9.061, 8.14, 2.313], [0.927, 0.896, 1.84], [5.446, 3.01, 9.612]]}}, "run_times": ["melt and quench on the learned potential PET-MAD-S 1.6 (with VASP's single points, to correct its pressure), 5 runs (99 atoms): 6,099 to 6,509 s each on 4 vCPUs (AMD EPYC).", "r²SCAN+rVV10 relaxation in VASP, 6 runs (99 atoms): 337 to 682 s each on 16 vCPUs (AMD EPYC).", "r²SCAN response to a field in VASP, 4 runs (99 atoms): 739 to 1,536 s each on 16 vCPUs (AMD EPYC, Intel Xeon).", "r²SCAN response to a field in VASP (again, by damped steps, as the Born charges had missed their sum rule), 2 runs (99 atoms): 1,937 to 1,941 s each on 16 vCPUs (AMD EPYC).", "r²SCAN+rVV10 force constants in VASP, 4 runs (99 atoms): 357 to 694 s each on 16 vCPUs (AMD EPYC).", "r²SCAN+rVV10 elastic constants in VASP, 6 runs (99 atoms): 830 to 1,402 s each on 16 vCPUs (AMD EPYC).", "HSE06 levels in VASP, 4 runs (99 atoms): 103 to 206 s each on 16 vCPUs (AMD EPYC).", "r²SCAN optical spectrum in VASP, 4 runs (99 atoms): 322 to 597 s each on 16 vCPUs (AMD EPYC, Intel Xeon).", "melt and quench on the learned potential PET-MAD-S 1.6 (99 atoms): 7,493 s on 4 vCPUs (AMD EPYC)."]}